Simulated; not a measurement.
{"material": "amorphous SiO₂/largely crystalline HfO₂ with an oxide layer of 75% Eu and 25% Ga", "family": "dipole layers between amorphous silica and largely crystalline hafnia", "design": {"dopant": "Ga", "codopant": "Eu", "share": 75}, "added_cations_1e14_per_cm2": {"Eu": 5.44, "Ga": 1.81}, "method": "Learned potentials made this structure. NEP89 quenched the two films, and PET-MAD relaxed them, and then, with every mass set to 25 u, melted the middle of the stack at 5000 K, held it at 3200 K for 4.5 ps, cooled it to 1400 K in 9 ps and then to 100 K, and relaxed it. r²SCAN in VASP at 420 eV (PAW, Γ point, dipole correction) then relaxed it for up to 12 steps, towards 0.12 eV/Å. Atoms tagged 0 stayed where the potentials put them, and those tagged 2 moved as one body. A threshold shift is the vacuum step of a blank, which is the same stack with a layer of HfO₂, less this stack's. The learned potential is poor for open 4f shells, so it melted Y in place of Eu, and only the DFT relaxation tells the two apart. There Eu is trivalent, with its 4f electrons held in the core, so their levels are left out of the gap. Our DFT code has no PAW file of Eu, Gd or Yb with 4f in the core, so VASP calculated these cells. The undoped ones are our DFT code's.", "check_against_measurements": "This method missed its check: for six elements, differences between mean shifts were 0.32 V off, where 0.25 was allowed and predicting no change gives 0.44. That supports a large change's direction, and not its size. The other quantities are unchecked. No measured shift was compared for Eu. No measured shift was compared for Ga.", "limits": "There is no silicon channel, gate metal or fixed charge, and the layer was put at the interface by hand. The potentials have no explicit long-range electrostatics. PET-MAD's energies favour large dipoles more than r²SCAN's do, so it probably exaggerates differences between layers. The slab's free faces can set its gap. The melt's height is fixed by an assumed volume for each oxide, which the added thickness mostly repeats.", "note": "This is one small glass. Its step scatters from glass to glass by 0.6 to 1.2 V, depending on the layer, so only the mean of many is a prediction. A state's shares are of its weight inside VASP's PAW spheres, and another division would give other shares.", "zero_of_the_shifts": "The blank only adds HfO₂ to HfO₂, which should shift nothing, yet its vacuum step lies 0.26 ± 0.05 V from that of the stack with no layer, for an unknown cause. So the zero of these shifts is unsure by about that much, and those from the blank were mostly more negative than the measured ones.", "threshold_shift_of_all_cells_V": {"mean": -0.338, "standard_error": 0.074, "cells": 128, "mean_from_the_stack_with_no_layer": -0.073}, "r2SCAN": {"vacuum_step_hafnia_less_silica_eV": -1.973, "slab_gap_eV": 3.487, "highest_filled_state_shares": {"O": 0.89, "Si": 0.01, "Hf": 0.03, "Ga": 0.0, "Eu": 0.08}, "lowest_empty_state_shares": {"O": 0.19, "Si": 0.0, "Hf": 0.71, "Ga": 0.07, "Eu": 0.03}, "threshold_shift_V": 0.277, "largest_force_left_eV_per_angstrom": 0.189, "dopants": {"Eu": {"effective_coordination_number": 5.65, "oxygen_bond_angstrom": 2.335, "share_of_its_oxygens_on_Si": 0.34, "share_of_its_oxygens_on_Hf": 0.72}, "Ga": {"effective_coordination_number": 4.37, "oxygen_bond_angstrom": 1.901, "share_of_its_oxygens_on_Si": 0.0, "share_of_its_oxygens_on_Hf": 0.89}}, "Si_O_Si_bridges": 42, "oxygens_on_one_Si": 12, "O_O_bonds": 0}, "structure_from_the_learned_potentials": {"cell_angstrom": [10.5, 10.5, 29.0], "elements": "O O O O O Si Si O O O O O O O Si O O Si O O O Si Si Si Si O O Si O O O Si O Si O O O O O O O Si O O O Si O Si O O Si Si O O Si O Si O O Si Si O O O Si O Si O O Si O Si O O O O Hf Hf O Hf Hf O O O O O O O O Hf O O Hf Hf O Hf O Hf Hf O O O Hf O Hf Hf O Hf O Hf O O O O Hf O Hf Hf O Hf O Hf O Hf O O O O O O O O O O O O O O O Hf Hf Hf O O O Ga O O Eu O Eu Ga O O Eu Eu O O O O Eu O Eu O", "tags": "00010000110000011110000101110100111110010010011010111110110100111001111021121221221111122221212221111121122211212212122211121112221211222121211211111111111111111111", "positions_angstrom": [[8.595, 2.858, 5.35], [7.49, 2.323, 7.66], [4.572, 2.184, 7.945], [5.58, 8.754, 11.885], [8.938, 7.068, 8.602], [7.246, 3.088, 6.251], [4.482, 1.883, 6.355], [7.182, 4.684, 6.534], [8.678, 2.154, 12.047], [5.405, 9.497, 9.298], [0.291, 10.341, 8.015], [3.583, 8.041, 5.898], [9.866, 8.601, 6.308], [5.073, 6.066, 6.462], [10.054, 2.414, 5.952], [10.127, 4.293, 12.128], [4.889, 6.246, 12.198], [4.104, 2.915, 9.445], [2.757, 2.176, 10.094], [5.875, 2.416, 5.671], [7.478, 7.368, 6.5], [3.532, 6.531, 6.502], [8.811, 2.454, 8.582], [4.302, 7.723, 11.876], [6.568, 6.095, 7.037], [9.133, 3.693, 9.597], [3.342, 10.285, 10.675], [3.271, 4.688, 14.689], [2.935, 6.519, 8.023], [3.646, 4.533, 9.593], [10.207, 0.818, 5.614], [3.209, 9.513, 6.486], [4.638, 4.229, 13.924], [0.013, 9.795, 11.793], [0.755, 8.53, 12.493], [0.953, 0.549, 11.323], [8.947, 1.128, 9.455], [2.65, 5.409, 5.688], [6.499, 6.269, 8.658], [5.354, 2.696, 10.401], [4.184, 0.282, 6.11], [2.167, 3.931, 6.23], [0.899, 5.32, 9.866], [8.343, 9.506, 8.127], [10.048, 2.59, 7.562], [7.79, 6.71, 9.647], [2.115, 3.817, 14.01], [9.527, 10.202, 9.024], [8.684, 5.854, 10.717], [0.786, 3.398, 5.526], [5.637, 5.364, 13.331], [2.483, 1.044, 11.216], [9.841, 9.366, 10.365], [3.677, 7.8, 10.364], [9.933, 4.771, 10.526], [2.064, 4.099, 7.864], [3.814, 9.231, 9.549], [8.561, 7.757, 13.577], [1.741, 9.798, 5.89], [9.655, 2.891, 13.026], [8.673, 8.107, 7.332], [3.147, 9.31, 8.088], [9.496, 10.118, 13.042], [3.134, 6.254, 14.709], [6.393, 9.324, 10.554], [3.262, 2.797, 5.825], [2.335, 5.307, 8.935], [7.362, 8.046, 10.401], [7.041, 0.093, 11.247], [1.955, 2.198, 13.965], [6.554, 1.138, 14.006], [0.245, 10.005, 6.424], [3.77, 2.815, 23.583], [4.808, 0.936, 18.345], [2.878, 1.536, 12.759], [1.329, 2.814, 23.644], [6.527, 1.209, 19.358], [2.478, 4.564, 23.218], [8.978, 8.063, 21.629], [10.341, 8.478, 14.265], [10.39, 6.313, 22.119], [9.019, 9.819, 23.58], [5.784, 6.444, 20.027], [2.533, 6.287, 19.109], [10.309, 6.573, 15.222], [2.693, 8.956, 18.561], [7.15, 0.424, 16.57], [9.018, 2.818, 23.582], [6.577, 2.816, 23.637], [2.477, 1.064, 23.217], [6.258, 1.066, 21.818], [3.417, 8.306, 13.043], [7.724, 4.565, 23.211], [1.264, 4.576, 19.464], [1.328, 9.812, 23.642], [10.391, 2.816, 22.113], [8.981, 1.072, 21.626], [8.38, 9.546, 17.194], [7.118, 8.038, 19.797], [5.589, 9.65, 19.979], [6.364, 8.395, 17.878], [5.168, 2.174, 16.076], [2.477, 8.062, 23.219], [0.189, 6.273, 20.085], [6.541, 6.664, 16.596], [5.139, 6.316, 22.109], [6.254, 4.566, 21.82], [7.725, 8.065, 23.211], [8.105, 6.56, 18.715], [3.457, 2.231, 17.159], [3.73, 1.066, 21.632], [0.249, 4.809, 17.833], [6.578, 6.316, 23.635], [3.771, 9.818, 23.589], [3.684, 8.179, 14.968], [3.729, 8.07, 21.632], [1.243, 7.954, 19.535], [7.727, 1.066, 23.209], [1.006, 1.065, 21.828], [10.393, 9.813, 22.113], [5.792, 5.035, 17.698], [3.856, 5.47, 17.846], [8.089, 9.88, 19.162], [5.14, 2.816, 22.11], [3.016, 3.709, 18.634], [7.557, 2.575, 18.288], [6.167, 6.277, 14.615], [1.004, 4.566, 21.832], [1.33, 6.313, 23.65], [3.773, 6.316, 23.586], [9.928, 9.924, 15.952], [6.578, 9.816, 23.637], [4.391, 7.225, 16.873], [5.618, 9.108, 14.796], [8.975, 4.572, 21.627], [3.726, 4.57, 21.629], [9.019, 6.315, 23.591], [5.727, 2.85, 20.085], [1.006, 8.06, 21.83], [4.548, 9.377, 18.153], [5.139, 9.817, 22.114], [9.663, 6.305, 17.111], [0.516, 9.873, 20.01], [6.255, 8.067, 21.82], [8.04, 5.179, 16.272], [1.165, 1.088, 19.806], [8.208, 7.789, 16.307], [3.872, 10.054, 16.348], [7.046, 4.585, 19.534], [2.287, 1.631, 15.482], [7.305, 9.576, 13.276], [5.551, 0.398, 15.424], [0.435, 2.763, 20.015], [0.42, 2.016, 13.548], [1.46, 10.012, 16.803], [7.362, 2.765, 16.057], [8.915, 3.399, 14.407], [0.102, 8.041, 17.9], [1.98, 1.179, 18.189], [3.363, 4.237, 16.276], [6.601, 2.274, 12.058], [1.772, 8.711, 15.18], [8.597, 5.633, 13.981], [6.912, 4.555, 12.8]]}, "structure_after_r2SCAN": {"cell_angstrom": [10.5, 10.5, 29.0], "elements": "O O O O O Si Si O O O O O O O Si O O Si O O O Si Si Si Si O O Si O O O Si O Si O O O O O O O Si O O O Si O Si O O Si Si O O Si O Si O O Si Si O O O Si O Si O O Si O Si O O O O Hf Hf O Hf Hf O O O O O O O O Hf O O Hf Hf O Hf O Hf Hf O O O Hf O Hf Hf O Hf O Hf O O O O Hf O Hf Hf O Hf O Hf O Hf O O O O O O O O O O O O O O O Hf Hf Hf O O O Ga O O Eu O Eu Ga O O Eu Eu O O O O Eu O Eu O", "tags": "00010000110000011110000101110100111110010010011010111110110100111001111021121221221111122221212221111121122211212212122211121112221211222121211211111111111111111111", "positions_angstrom": [[8.595, 2.858, 5.35], [7.49, 2.323, 7.66], [4.572, 2.184, 7.945], [5.583, 8.686, 11.83], [8.938, 7.068, 8.602], [7.246, 3.088, 6.251], [4.482, 1.883, 6.355], [7.182, 4.684, 6.534], [8.74, 2.12, 11.924], [5.445, 9.399, 9.24], [0.291, 10.341, 8.015], [3.583, 8.041, 5.898], [9.866, 8.601, 6.308], [5.073, 6.066, 6.462], [10.054, 2.414, 5.952], [10.161, 4.278, 12.052], [4.723, 6.219, 12.106], [4.099, 2.94, 9.409], [2.739, 2.217, 10.045], [5.875, 2.416, 5.671], [7.478, 7.368, 6.5], [3.532, 6.531, 6.502], [8.811, 2.454, 8.582], [4.242, 7.74, 11.825], [6.568, 6.095, 7.037], [9.12, 3.729, 9.551], [3.514, 10.378, 10.633], [3.291, 4.78, 14.734], [2.935, 6.519, 8.023], [3.653, 4.556, 9.588], [10.207, 0.818, 5.614], [3.209, 9.513, 6.486], [4.691, 4.299, 14.011], [0.095, 9.776, 11.721], [0.801, 8.479, 12.397], [1.066, 0.493, 11.246], [8.955, 1.13, 9.454], [2.65, 5.409, 5.688], [6.499, 6.269, 8.658], [5.347, 2.72, 10.363], [4.184, 0.282, 6.11], [2.167, 3.931, 6.23], [0.903, 5.35, 9.841], [8.343, 9.506, 8.127], [10.048, 2.59, 7.562], [7.793, 6.703, 9.643], [2.182, 3.892, 13.972], [9.527, 10.202, 9.024], [8.699, 5.852, 10.727], [0.786, 3.398, 5.526], [5.574, 5.418, 13.226], [2.564, 1.073, 11.167], [9.865, 9.348, 10.334], [3.589, 7.848, 10.336], [9.954, 4.778, 10.467], [2.064, 4.099, 7.864], [3.841, 9.252, 9.521], [8.628, 7.789, 13.388], [1.741, 9.798, 5.89], [9.699, 2.848, 12.924], [8.673, 8.107, 7.332], [3.147, 9.31, 8.088], [9.61, 10.154, 12.969], [3.129, 6.341, 14.586], [6.402, 9.287, 10.522], [3.262, 2.797, 5.825], [2.335, 5.307, 8.935], [7.411, 8.04, 10.413], [7.008, 0.081, 11.214], [2.023, 2.283, 13.885], [6.65, 1.202, 14.084], [0.245, 10.005, 6.424], [3.634, 2.871, 23.263], [4.611, 0.968, 18.174], [2.953, 1.59, 12.702], [1.193, 2.871, 23.323], [6.426, 1.214, 18.969], [2.342, 4.62, 22.898], [8.842, 8.12, 21.309], [10.378, 8.501, 14.148], [10.254, 6.369, 21.799], [8.883, 9.875, 23.259], [5.352, 6.441, 19.615], [2.363, 6.423, 18.896], [10.344, 6.602, 15.034], [2.53, 9.076, 18.332], [6.946, 0.456, 16.778], [8.882, 2.874, 23.262], [6.441, 2.872, 23.316], [2.341, 1.12, 22.897], [6.122, 1.122, 21.498], [3.42, 8.426, 12.988], [7.588, 4.622, 22.89], [1.155, 4.677, 19.189], [1.193, 9.868, 23.322], [10.256, 2.872, 21.793], [8.845, 1.128, 21.305], [8.329, 9.535, 17.046], [7.027, 8.118, 19.522], [5.486, 9.694, 19.706], [6.32, 8.46, 17.644], [5.062, 2.236, 15.963], [2.342, 8.119, 22.899], [0.024, 6.338, 19.787], [6.49, 6.728, 16.36], [5.004, 6.372, 21.789], [6.118, 4.622, 21.499], [7.589, 8.121, 22.891], [7.962, 6.633, 18.518], [3.418, 2.434, 17.107], [3.594, 1.122, 21.311], [0.166, 4.844, 17.551], [6.442, 6.373, 23.315], [3.635, 9.874, 23.269], [3.651, 8.228, 14.892], [3.593, 8.126, 21.312], [1.069, 8.038, 19.237], [7.591, 1.122, 22.889], [0.87, 1.121, 21.507], [10.257, 9.87, 21.792], [5.868, 5.019, 17.37], [4.026, 5.63, 18.091], [8.036, 9.82, 19.037], [5.004, 2.872, 21.79], [2.997, 3.873, 18.621], [7.585, 2.642, 18.098], [6.127, 6.441, 14.394], [0.868, 4.623, 21.512], [1.195, 6.37, 23.33], [3.638, 6.372, 23.266], [9.764, 10.008, 15.737], [6.443, 9.873, 23.317], [4.34, 7.26, 16.833], [5.629, 9.132, 14.782], [8.839, 4.628, 21.306], [3.591, 4.626, 21.309], [8.883, 6.371, 23.27], [5.645, 2.861, 19.762], [0.87, 8.116, 21.51], [4.414, 9.377, 17.955], [5.004, 9.873, 21.793], [9.598, 6.352, 16.837], [0.363, 9.964, 19.709], [6.12, 8.123, 21.5], [8.034, 5.284, 15.995], [1.005, 1.197, 19.553], [8.16, 7.842, 16.075], [3.814, 10.061, 16.165], [7.126, 4.535, 19.265], [2.286, 1.724, 15.41], [7.343, 9.577, 13.268], [5.497, 0.449, 15.405], [0.254, 2.877, 19.735], [0.504, 2.051, 13.432], [1.363, 10.263, 16.565], [7.254, 2.949, 15.855], [8.923, 3.383, 14.258], [-0.115, 8.143, 17.655], [1.91, 1.395, 18.023], [3.361, 4.417, 16.324], [6.614, 2.291, 12.02], [1.733, 8.759, 15.076], [8.688, 5.642, 13.615], [6.831, 4.605, 12.651]]}, "run_times": ["melt and quench of 2 cells with the learned potential PET-MAD, 64 runs (164 atoms): 2,820 to 4,438 s each on 4 vCPUs (AMD EPYC, Intel Xeon).", "r²SCAN relaxation in VASP, 128 runs (164 atoms): 998 to 4,667 s each on 16 vCPUs (AMD EPYC, Intel Xeon).", "HSE06 single point in VASP, 4 runs (164 atoms): 1,735 to 1,908 s each on 16 vCPUs (AMD EPYC, Intel Xeon)."]}